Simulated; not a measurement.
{"fragment": "Me-amd", "formula": "C4H9N2", "covered_by": "O*, 18 in the cell, or 13.3 a nm²", "abbreviations": {"Me-amd": "N,N'-dimethylacetamidinate, C4H9N2"}, "face": "Ru(10-15)", "about": "Part of a network of reactions for the thermal atomic layer deposition of Ru on itself. The slab was cut from the crystal at rev-vdW-DF2's lattice (a = 2.711, c = 4.276 Å), and is 7.2 Å thick, with its lowest 50% of atoms held. It has narrow (0001) terraces, between steps of both close-packed sorts. In rev-vdW-DF2's tests of this slab with Cl, CO and an adatom, a finer k-mesh than the energies' moved an energy of adsorption by up to 0.01 eV (0.6%), a wider cell (where the site was the same) by 0.01 eV (0.6%), and more held layers by 0.13 eV (7.0%), where the percentages are of those energies' mean size.", "method": "Plane-wave PAW DFT in our DFT code. rev-vdW-DF2 made the structures and vibrations, from starts that learned potentials proposed, and r²SCAN+rVV10, optB88-vdW and RPBE are single points on those structures. optB88-vdW is close kin to rev-vdW-DF2, so their agreement shows little. RPBE has no dispersion, so it binds large fragments too weakly, to the slab and to each other. A star marks what is adsorbed. Energies are electronic, with no zero-point energy unless they say so. PET-MAD ran with D3 dispersion. The slab is Ru80, with its lowest 40 atoms held, in a cell of 1.35 nm² by 25 Å, with a dipole correction. Its k-mesh is 2×2 shifted for structures and 3×3 for energies, which are extrapolated from a Gaussian smearing of 0.2 eV. Each energy had a search for lower electronic states. rev-vdW-DF2's also tested for a magnet, and the other methods have spin only where it found one. In a bond or a structure the slab's atoms are marked (s) and the layer's (l), and z is from the slab's highest atom under the layer alone. Atoms count as bonded within 1.22 times the sum of their covalent radii plus 0.1 Å, and hollows of different stacking aren't told apart. Wavenumbers are with the slab held still, so by the reduced mass the stretch of a bond to one of its atoms is too low, by up to about half where that atom is much the lighter. The layer is held still too, so the stretch of a heavy atom's bond to one of its light atoms can be several times too low. The layer's copies are spectators, and whatever the equation names is added to them. Every structure has that same count, which stay whole on the slab but are arranged anew, and its energy is taken against the layer alone, as its own search arranged it, which needn't be the lowest way. What is added can squeeze the spectators into the rest of a small cell, which can cost more than on a wide face at this coverage. Only a metal atom that is added, bare or in a complex, may bond to spectators, and not if one of its ligands is their like. Any other bond to one counts as another species, and so as another step. Whether such a layer would form, or last at a process's temperature, isn't tested here.", "the_layer_alone_in_rev-vdW-DF2": {"copies_by_their_bonds": {"O to 3 Ru": 13, "O to 2 Ru": 5}}, "known_errors": ["Against 9 binding energies of H, O and small molecules on Ru, Rh and Ir, derived from measurements, the mean absolute error was 0.33 eV (29% of the mean size) in rev-vdW-DF2, 0.49 (43%) in r²SCAN+rVV10, 0.33 (29%) in optB88-vdW and 0.29 (25%) in RPBE. In rev-vdW-DF2, all of them were too strong. RPBE's error is mostly that of NH₃ and two alkanes, which it binds too weakly or not at all. In rev-vdW-DF2, 7 differences between them of over 0.2 eV (0.61 on average) were 25% off, and 100% had the right sign. So rev-vdW-DF2 missed our pass mark (0.2 eV and 25%, with differences under 50% off and 85% right in sign). Trends between faces are barely tested. No measured case had a halogen, a precursor or a large ligand, or was on Mo or a compound.", "That check is of clean faces. Among spectators only two values were checked, water's binding among O on Ru and CO's barrier to burning among O on Rh (with 0.44 of a layer, against the measured 0.5), and the mean absolute error was 0.18 eV (20% of the mean size) in rev-vdW-DF2, 0.33 (37%) in r²SCAN+rVV10, 0.18 (21%) in optB88-vdW and 0.27 (30%) in RPBE. These are too few for a pass.", "A lower arrangement may exist. A fragment that is no step's reactant has seldom had such a start.", "Of 161 random states and tops on covered faces, a search twice as long from another seed found one lower by over 0.1 eV for 29 (18%), by 1.12 eV at most, and only a higher one for 25. It found one for 1 of the 2 that had none.", "In 14 random cases with no spin in the narrower cells, VASP's r²SCAN+rVV10 gave the saddles' heights over their two ends within 0.008 eV of this program's on average (1.0% of their mean size), and 0.04 eV at worst."], "search": "The learned potential PET-MAD relaxed 64 starts, and then 32 changes to the lowest. Some were set aside, as two spectators came within bonding distance (6 starts); it broke up (1 start). Another learned potential relaxed the lowest again. DFT relaxed 3 of the proposed structures.", "reaction": "4 CH4(g) + 2 NH3(g) → Me-amd* + 6.5 H2(g)", "its_energy_eV": {"covered": {"rev-vdW-DF2": 3.0, "r²SCAN+rVV10": 3.22, "optB88-vdW": 2.84, "RPBE": 5.75, "range": "2.91 eV, 79% of their mean size (0.38 eV without RPBE)", "signs": "agree"}, "clean": {"rev-vdW-DF2": 1.92, "r²SCAN+rVV10": 2.23, "optB88-vdW": 1.81, "RPBE": 4.03}}, "rise_from_the_clean_face_eV": {"rev-vdW-DF2": 1.08, "r²SCAN+rVV10": 0.99, "optB88-vdW": 1.02, "RPBE": 1.72, "range": "0.73 eV, 61% of their mean size (0.09 eV without RPBE)", "signs": "agree"}, "in_rev-vdW-DF2": {"bonded": "N to 1 Ru (×2)", "bonded_on_the_clean_face": "N to 1 Ru (×2)", "bonds_to_the_slab_Å": {"N5–Ru(s)": [2.06], "N11–Ru(s)": [2.06]}, "own_bonds_Å": {"C1–N5": 1.47, "N5–C6": 1.34, "C6–C7": 1.51, "C6–N11": 1.34, "N11–C12": 1.47}, "bader_charge_e": 0.04, "bader_charges_e": {"C1": 0.32, "N5": -1.02, "C6": 1.03, "C7": 0.02, "N11": -1.02, "C12": 0.32}, "work_function_eV": {"the_layer_alone": 6.83, "with_it": 5.5}, "wavenumbers_cm-1": "59 91 120 131 163 214 225 268 274 277 356 394 460 525 568 634 824 964 1005 1017 1061 1062 1098 1128 1130 1350 1352 1359 1398 1407 1425 1431 1434 1442 1463 1464 2935 2936 2958 3000 3000 3039 3067 3072 3073", "to_the_nearest_spectators_Å": ["H2–O(l) 2.31", "H13–O(l) 2.32", "H13–O(l) 2.47"], "structure_Å": "C1 0.00 0.00 2.31; H2 0.56 0.89 2.00; H3 0.19 -0.15 3.39; H4 -1.07 0.20 2.16; N5 0.44 -1.16 1.54; C6 0.17 -2.37 2.05; C7 -0.80 -2.48 3.20; H8 -1.54 -1.68 3.13; H9 -0.29 -2.40 4.17; H10 -1.33 -3.43 3.17; N11 0.69 -3.50 1.53; C12 0.51 -4.73 2.31; H13 1.23 -5.49 1.98; H14 -0.50 -5.15 2.16; H15 0.68 -4.55 3.38; Ru(s) 1.56 -0.87 -0.16; Ru(s) 1.85 -3.54 -0.16; O(l) 2.45 0.68 0.70; O(l) 3.07 -4.85 0.71; O(l) 2.19 -7.60 1.14"}, "run_times": ["a search for a fragment's layers with the learned potential PET-MAD (112 atoms): 3,385 s on 16 vCPUs (AMD EPYC).", "anneals by molecular dynamics, and relaxations with a learned potential, and not DFT (98 atoms): 121 s on one shared H100.", "relaxations with a learned potential, and not DFT, 2 runs (98 to 113 atoms): 1 to 2 s each on one shared H100.", "rev-vdW-DF2 relaxation of a slab in our DFT code, 8 runs (98 to 113 atoms): 94 to 278 s each on 16 vCPUs (AMD EPYC, Intel Xeon).", "rev-vdW-DF2 single point on a slab in our DFT code, with a search for lower electronic states, 4 runs (98 to 113 atoms): 41 to 1,660 s each on 16 vCPUs (AMD EPYC, Intel Xeon).", "a search for a fragment's poses with the learned potential PET-MAD (95 atoms): 1,066 s on 16 vCPUs (Intel Xeon).", "a search for a fragment's poses among spectators with the learned potential PET-MAD (113 atoms): 691 s on 16 vCPUs (Intel Xeon).", "r²SCAN+rVV10 single point on a slab in our DFT code, with a search for lower electronic states, 2 runs (98 to 113 atoms): 465 to 934 s each on 16 vCPUs (Intel Xeon).", "optB88-vdW single point on a slab in our DFT code, with a search for lower electronic states, 2 runs (98 to 113 atoms): 88 to 147 s each on 16 vCPUs (AMD EPYC, Intel Xeon).", "RPBE single point on a slab in our DFT code, with a search for lower electronic states, 2 runs (98 to 113 atoms): 93 to 127 s each on 16 vCPUs (AMD EPYC, Intel Xeon).", "rev-vdW-DF2 force constants of an adsorbate by finite differences in our DFT code, 3 runs (113 atoms): 900 to 1,812 s each on 16 vCPUs (AMD EPYC, Intel Xeon)."]}